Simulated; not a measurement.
{"formula": "Ta3Te2", "space_group": "I4/mmm", "property": "relaxed structure and formation energy", "method": {"name": "r²SCAN+rVV10", "program": "dft", "known_error": "On layered crystals in our tests, it missed measured formation enthalpies by 0.08 eV per atom and volumes by 1.9% on average. Its competing phases and elements may have used any of our builds. Put on one zero, their energies agreed within 0.13 meV per atom in nine of ten, but about one magnetic run in fifty ended in another state."}, "notes": ["A learned potential took the relaxation's first steps, and DFT finished it. No distortion of lower symmetry was looked for, except any that an order of spins or orbitals brings, so the crystal may be unstable against one.", "The values with spin–orbit coupling rest on a further run, with no atom moved. All the others leave it out.", "The hull is built from a list of measured and predicted phases of these elements, in the same method. Most of those were relaxed by a learned potential and then loosely by DFT, which in a few left the potential's cell as it was.", "In our tests the cohesive energies of 22 transition metals missed by 0.4 eV per atom on average, and a compound carries its elements' errors in proportion.", "The states at the Fermi level are averaged over about 0.1 eV.", "A label such as Ta1 counts that element's sites, in the structure's order.", "The formation energy is relative to bcc Ta and trigonal Te."], "structure": {"cell": {"a": 3.475, "c": 18.498}, "sites": [["Ta", "2a", 0, 0, 0], ["Ta", "4e", 0, 0, 0.4196], ["Te", "4e", 0, 0, 0.1625]], "relaxed_in": "r²SCAN+rVV10", "before_relaxation": {"source": "a calculated one from the Alexandria database", "space_group": "I4/mmm", "cell": {"a": 3.498, "c": 19.041}, "sites": [["Ta", "2a", 0, 0, 0], ["Ta", "4e", 0, 0, 0.4213], ["Te", "4e", 0, 0, 0.1594]]}}, "values": {"formation_energy_eV_per_atom": -0.289, "energy_above_hull_meV_per_atom": 16, "cohesive_energy_eV_per_atom": 6.29, "band_gap_eV": 0.0, "states_at_fermi_level_per_eV_per_atom": 0.45, "unenhanced_sommerfeld_coefficient_mJ_per_K2_per_mol_of_atoms": 1.07, "density_g_per_cm3": 11.86, "volume_Å3_per_atom": 22.34, "magnetic_order": "none", "formation_energy_with_spin_orbit_eV_per_atom": -0.29, "band_gap_with_spin_orbit_eV": 0.0, "states_at_fermi_level_with_spin_orbit_per_eV_per_atom": 0.48, "dimensions_of_bonding": 2, "is_polar": false, "nearest_neighbours_Å": {"Ta–Ta": 2.87, "Ta–Te": 2.89}, "neighbours": {"Ta1": "12 Ta (8 at 2.87 and 4 at 3.48 Å) and 2 Te at 3.01 Å", "Ta2": "9 Ta (4 at 2.87, 1 at 2.97 and 4 at 3.48 Å) and 4 Te at 2.89 Å", "Te": "5 Ta (4 at 2.89 and 1 at 3.01 Å)"}, "lowest_mixture_of_other_formulas": [{"formula": "Ta21Te13", "space_group": "P6mm", "share_of_atoms": 0.919, "formation_energy_eV_per_atom": -0.295, "structure_is_from": "the Materials Project"}, {"formula": "Ta2Te3", "space_group": "C2/m", "share_of_atoms": 0.081, "formation_energy_eV_per_atom": -0.417, "structure_is_from": "the Materials Project"}], "energy_above_that_mixture_meV_per_atom": 16}, "notes_on_the_results": {"notes": ["Through its 2 Te, Ta1 shares corners with 8 Ta (Ta–Te–Ta 58°). Through its 4 Te, Ta2 shares edges with 4 Ta, and corners with 8 Ta (Ta–Te–Ta 58 to 117°).", "The strongest bonds, judged by their lengths, form layers, and the shortest contact between those is Te–Te at 4.07 Å.", "Learned potentials relaxed some other structures of this formula and put them higher, and DFT didn't calculate them. The nearest is in space group Aem2, and is estimated to lie about 90 meV per atom higher.", "The relaxed crystal is itself among the listed phases, one from Alexandria.", "No lower state came from starting with parallel spins."]}, "run_times": {"relaxation_and_ground_state": ["The learned potential PET-MAD, first guess at the structure, which DFT may not use (5 atoms): 14 s on 4 vCPUs (AMD EPYC).", "r²SCAN+rVV10 single point, 4 runs (5 atoms): from 3 s (288 k-points, light settings) to 5 s (288 k-points, spin-polarised, light settings) on 4 vCPUs, summing to 17 s.", "r²SCAN+rVV10 relaxation (5 atoms, 512 k-points, 7 steps): 10 s on 4 vCPUs (AMD EPYC 9R45).", "r²SCAN+rVV10 relaxation (5 atoms, 800 k-points, 6 steps): 8 s on 16 vCPUs (AMD EPYC).", "r²SCAN+rVV10 single point with band energies (5 atoms, 512 k-points, bands at 198 k-points): 13 s on 4 vCPUs (Intel Xeon 6975P-C).", "r²SCAN+rVV10 single point with density of states (5 atoms, 243 k-points, 1,944-point k-mesh for the density of states): 14 s on 4 vCPUs (Intel Xeon Platinum 8488C).", "r²SCAN+rVV10+SOC single point with density of states (5 atoms, 243 k-points, 1,944-point k-mesh for the density of states): 9 s on 16 vCPUs (AMD EPYC).", "Together these used 9.1 vCPU-minutes."]}}